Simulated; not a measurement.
{"formula": "SrMgZnGa2", "space_group": "I-4m2", "property": "plasma frequency and Fermi velocity", "method": {"name": "r²SCAN", "program": "The DFT code and BoltzTraP2 26.3.1", "known_error": "In our tests on 28 metals, its plasma frequencies missed the measured ones by 13% in the median and were mostly too high, most of all in the magnets Fe and FeSn, at 1.7 and 2.6 times the measured."}, "notes": ["BoltzTraP2 interpolated the bands from 180 irreducible k-points. The sums over the Fermi surface are at 300 K, without spin–orbit coupling. The plasma frequency is Drude's, unscreened. All electrons are taken to have one mean free path λ, which isn't calculated. Correlations that make electrons heavier are left out."], "structure": {"cell": {"a": 4.413, "c": 11.246}, "sites": [["Sr", "2a", 0, 0, 0], ["Mg", "2c", 0, 0.5, 0.25], ["Zn", "2d", 0, 0.5, 0.75], ["Ga", "4e", 0, 0, 0.3881]], "relaxed_in": "r²SCAN", "starting_structure": "a calculated one from the Open Quantum Materials Database"}, "values": {"plasma_frequency_eV": 5.53, "rms_fermi_velocity_1e5_m_per_s": 8.59, "resistivity_times_mean_free_path_1e-16_ohm_m2": 14.1, "lowest_plasma_frequency_eV": 5.02, "highest_plasma_frequency_eV": 6.43, "resistivity_times_mean_free_path_along_best_axis_1e-16_ohm_m2": 11.0, "resistivity_times_mean_free_path_along_worst_axis_1e-16_ohm_m2": 16.5}, "ground_state": {"method": "r²SCAN", "program": "dft", "energy_above_hull_meV_per_atom": 24, "magnetic_order": "none"}, "notes_on_the_results": {"notes": ["The plasma frequency is 5.02 eV in the ab plane and 6.43 along c, with a root mean square of 5.53. On their own k-mesh, these sums have 0.35 states per eV and atom at the Fermi level.", "The resistivity times λ is 16.5 × 10⁻¹⁶ Ω m² in the ab plane and 11.0 along c, with a harmonic mean of 14.1."]}, "run_times": {"this_property": ["r²SCAN single point with band energies, 3 runs (5 atoms, 400 k-points): from 12 s (bands at 89 k-points) to 35 s (bands at 320 k-points) on 4 vCPUs (AMD EPYC), summing to 65 s.", "BoltzTraP2, band interpolation and Boltzmann transport, 2 runs (5 atoms, 3 bands): 9 s (89 irreducible k-points) and 11 s (180 irreducible k-points) on 4 vCPUs (AMD EPYC).", "Together these used 5.7 vCPU-minutes."]}}